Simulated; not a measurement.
{"material": "Ruddlesden–Popper Sr₂TiO₄ with 2 La for Sr and 2 Na for Sr in 4 formula units, in the lowest arrangement found, stress-free", "wanted": "its permittivity, soft modes and gap, as a capacitor's dielectric", "series": ["Ruddlesden–Popper Sr₂TiO₄ with 2 La for Sr in 4 formula units, made neutral, in the lowest arrangement found, stress-free: what makes it neutral changes", "Ruddlesden–Popper Sr₂TiO₄ with n times 1 La for Sr and 1 Na for Sr, in the lowest arrangement found, stress-free: the share changes"], "method": "Plane-wave PAW DFT in VASP 6.6.1 (a patched build, r10), at 0 K and without spin, in a neutral periodic cell, Sr₄La₂Na₂Ti₄O₁₆. It has a cutoff of 600 eV, mostly the GW potentials, a correction for Pulay stress, and 8 k-points, moved a quarter of a step off Γ. The learned potential PET-MAD relaxed all 37 distinct arrangements of the added and missing atoms. It then searched for distortions from 211 shaken starts, and PBEsol relaxed its lowest 5 minima and went on from the lowest. The arrangements had two searches, of which the second and longer favoured symmetric ones, and replaced the first only if PBEsol put it 3 meV per formula unit lower. As the cell repeats, its added La and Na atoms form endless sheets of sites under 4 Å apart. Each functional relaxed the atoms and the lattice itself, and went on downhill wherever a vibration at Γ was unstable, alone or with a strain, whose stiffness was taken from the learned potential. So only distortions with this cell's period were tried. Force constants are by central differences: along all 81 directions in PBEsol, and along the soft and polar ones (25 in r²SCAN+rVV10 and 21 in the LDA) in the others, with PBEsol's between the rest. Optical permittivities and Born charges are by perturbation theory, which VASP doesn't have for meta-GGAs. So each permittivity that is labelled r²SCAN+rVV10 has that functional's structure and forces, but PBEsol's optical part and Born charges on that structure. For fields of 1 MV/cm, the atoms are relaxed at fixed strain under the field's forces on their zero-field Born charges, with the symmetry that the field leaves. Gaps are on a finer mesh through Γ. A hybrid's is for the r²SCAN+rVV10 structure, as PBEsol's gap there plus the hybrid's change from it on a coarse mesh. The dielectric-dependent hybrid is PBE0 with its share of exact exchange set to 1 over PBEsol's mean optical permittivity there. In r²SCAN+rVV10 the force on an atom of Na has a numerical ripple as it crosses the real-space grid. That was measured by sliding the whole crystal rigidly, at one k-point, and taken off the force constants, though some of it remains in the structure and in the values in a field. ", "definitions": "Permittivities are relative and at fixed strain, for one domain with classical ions at 0 K, and have no part from moving walls, hopping defects or carriers. a, b and c are the conventional axes of the ideal Ruddlesden–Popper structure, as this cell deforms them. Where it shears them, values along a, b and c are along the three perpendicular directions that lie nearest to them. A mean is a third of the trace. A numerical range is for every force constant being 0.1 eV/Å² stiffer or softer, and a permittivity is given as over a value where a direction that carries a dipole is too flat to resolve. The permittivity between two fields is the change in electric displacement over the change in field, each applied to the relaxed cell. An axis's soft mode is the lowest transverse vibration that gives at least a tenth of the ions' permittivity along it, or else the one that gives most. Where several give about a tenth, a slight change in the forces can change which that is. A negative frequency is an imaginary one. A polar distortion is one that allows a polarisation which the ions on their ideal sites wouldn't, and may be only a dopant's off-centring. Shifts are from the nearest ideal sites, less the anions' mean shift. Their polarisation has no part from the electrons, and includes that of the atoms that move around a dopant or vacancy, which isn't ferroelectricity. Space groups hold within 0.012 Å, and coordinations are Hoppe's effective ones. A cell's framework is the bonds of the cations on Ti's sites, up to 1.3 times each one's mean length. The cell counts as its phase while it keeps most of the ideal framework's bonds, gains few others, and keeps roughly its shape, so it may be tilted, distorted, or rebuilt around a dopant.", "known_errors": ["Against measurements, where the first method is judged by marks that were set beforehand. In these checks alone, a cell with any polar distortion counts as having a 1/ε of 0, since none of the measured crystals is ferroelectric.", "1/ε of titanates and KTaO₃ at room temperature, in r²SCAN+rVV10, PBEsol and the LDA: 5 values are off by a mean 46%, 61% and 32%, or with signs −43%, −61% and −12% (mark 20%). That misses. Scored again afterwards, with each polar cell's own permittivity: 5 values are off by a mean 36%, 42% and 32%, or with signs −33%, −41% and −12%.", "1/ε of rutile, titanates and BaZrO₃ under 50 K, in r²SCAN+rVV10, PBEsol and the LDA: 6 values are off by a mean 32%, 49% and 31%, or with signs −27%, −49% and −2.7% (mark 20%). That misses.", "1/ε between undoped oxides or their axes, in r²SCAN+rVV10, PBEsol and the LDA: 20 changes are off by 23%, 24% and 26% of their mean size (mark 50%); the sign is right in 20, 20 and 20 of 20 (mark 80%). That passes. Scored again afterwards, with each polar cell's own permittivity: 20 changes are off by 24%, 26% and 26% of their mean size; the sign is right in 20, 19 and 20 of 20.", "1/ε with doping or alloying, in rutile, perovskites and MgO, where Al in rutile has only a sign, in r²SCAN+rVV10, PBEsol and the LDA: 7 changes are off by 132%, 122% and 136% of their mean size (mark 50%); the sign is right in 8, 5 and 7 of 10 (mark 80%). That misses. Scored again afterwards, with each polar cell's own permittivity: 7 changes are off by 62%, 72% and 63% of their mean size; the sign is right in 8, 6 and 7 of 10.", "Whether a crystal, alloy or strained film is ferroelectric when cold, in r²SCAN+rVV10, PBEsol and the LDA: it's right in 17, 15 and 17 of 19 (mark 80%). That passes.", "SrTiO₃'s permittivity between ±1 MV/cm at room temperature, from a fit that is probably extrapolated, and which of two directions in rutile a field lowers more, in r²SCAN+rVV10, PBEsol and the LDA: 1 value is off by 39%, 54% and 17%, or with signs 39%, 54% and 17% (mark 30%); the sign is right in 1, 1 and 1 of 1 (mark 100%). That misses.", "Undoped oxides' soft modes at room temperature, in r²SCAN+rVV10, PBEsol and the LDA: 11 values are off by a mean 17%, 27% and 15%, or with signs −14%, −27% and −9% (mark 15%). That misses.", "Undoped oxides' lattice constants at room temperature, in r²SCAN+rVV10, PBEsol and the LDA: 12 values are off by a mean 0.2%, 0.3% and 1.2%, or with signs −0.2%, −0.3% and −1.2% (mark 0.5%). That passes.", "Undoped oxides' optical permittivity, which for the first method is PBEsol's on its structure, in r²SCAN+rVV10, PBEsol and the LDA: 7 values are off by a mean 15%, 16% and 15%, or with signs 15%, 16% and 15% (mark 10%). That misses.", "Undoped oxides' gaps, mostly optical ones, in HSE06, the dielectric-dependent hybrid, r²SCAN+rVV10, PBEsol and the LDA: 18 values are off by a mean 8%, 6%, 29%, 42% and 40%, or with signs −2.6%, 3.0%, −29%, −42% and −40% (mark 10%); 11 changes are off by 38%, 20%, 38%, 48% and 43% of their mean size (mark 50%); the sign is right in 10, 11, 10, 9 and 10 of 11 (mark 80%). That passes.", "A ferroelectric cell's permittivity is that of one frozen domain. So a dopant or strain that makes it more polar can lower it here, and yet raise it at room temperature, by bringing the Curie point nearer. No such permittivity has a check against measurements.", "A finer k-mesh moved a soft mode's force constant by up to 0.1 eV/Å² in rutile, anatase and SrTiO₃, which is about 3% of a permittivity of 100, and 30% of one of 1,000. Equivalent axes can differ by as much. Four cases were repeated whole on finer meshes, which moved their gaps by under 1%.", "In the first 63 repeats in Quantum ESPRESSO, with other potentials, PBEsol's 1/ε differed by a median 3%. Soft crystals differed more: KTaO₃'s permittivity was about 330 here and 2,500 there, and BaO's 109 and 75.", "A doped cell is one arrangement, and not an average over them. So the arrangement, and the cell's shape, can decide the sign of a change, and of a trend with the share.", "The learned potential slightly favours polar forms. Of the first 135 cells that were searched again from another seed, two ended lower, by 1 and 4 meV per formula unit. "], "static_permittivity_along_a_b_c": {"r²SCAN+rVV10": [46.2, 44.7, 17.3], "PBEsol": [50.7, 49.1, 17.9], "LDA": [44.6, 43.3, 16.9]}, "mean_static_permittivity": {"r²SCAN+rVV10": 36.1, "PBEsol": 39.2, "LDA": 34.9}, "optical_permittivity_along_a_b_c": {"PBEsol on the r²SCAN+rVV10 structure": [5.09, 5.09, 4.63], "PBEsol": [5.07, 5.08, 4.62], "LDA": [5.1, 5.1, 4.66]}, "along a (the most polarisable axis in PBEsol)": {"static_permittivity's_numerical_range": {"r²SCAN+rVV10": [44.6, 48.1], "PBEsol": [48.9, 52.9], "LDA": [43.1, 46.3]}, "permittivity_between_fields_of_±1_MV_per_cm": {"r²SCAN+rVV10": 49.4, "PBEsol": 50.2, "LDA": 44.4}, "polarisation_gained_in_each_field_uC_per_cm2": {"r²SCAN+rVV10": [4.29, 4.29], "PBEsol": [4.36, 4.36], "LDA": [3.84, 3.84]}, "energy_stored_in_each_field_J_per_cm3": {"r²SCAN+rVV10": [2.13, 2.13], "PBEsol": [2.16, 2.16], "LDA": [1.92, 1.92]}}, "soft_mode_along_a_b_c_per_cm": {"r²SCAN+rVV10": [131, 141, 148], "PBEsol": [146, 160, 144], "LDA": [135, 135, 238]}, "its_share_of_the_ions'_permittivity": {"r²SCAN+rVV10": [0.21, 0.14, 0.1], "PBEsol": [0.13, 0.22, 0.12], "LDA": [0.11, 0.11, 0.15]}, "the_cell's_lowest_and_highest_optical_vibration_per_cm": {"PBEsol": [68, 833]}, "gap_eV": {"r²SCAN+rVV10": 2.57, "PBEsol": 2.12, "LDA": 2.1, "HSE06": 3.71, "dielectric-dependent hybrid": 4.01}, "dielectric-dependent_hybrid's_share_of_exact_exchange": 0.203, "space_group": {"r²SCAN+rVV10": "Cmm2, whose arrangement is itself polar", "PBEsol": "Cmm2, whose arrangement is itself polar", "LDA": "Cmm2, whose arrangement is itself polar"}, "a_b_c_A": {"r²SCAN+rVV10": [3.841, 3.842, 12.551], "PBEsol": [3.841, 3.843, 12.491], "LDA": [3.803, 3.805, 12.371]}, "angles_deg": {"r²SCAN+rVV10": [90.0, 90.0, 90.0], "PBEsol": [90.0, 90.0, 90.0], "LDA": [90.0, 90.0, 90.0]}, "volume_per_formula_unit_A3": {"r²SCAN+rVV10": 92.59, "PBEsol": 92.2, "LDA": 89.52}, "mean_polar_shift_of_Ti_along_a_b_c_A": {"r²SCAN+rVV10": [0.0, 0.0, 0.092], "PBEsol": [0.0, 0.0, 0.092], "LDA": [0.0, 0.0, 0.093]}, "polarisation_of_the_ions'_shifts_by_formal_charges_uC_per_cm2": {"r²SCAN+rVV10": 6.5, "PBEsol": 7.1, "LDA": 7.4}, "mean_angle_at_the_anions_that_join_octahedra_deg": {"r²SCAN+rVV10": 168.1, "PBEsol": 168.3, "LDA": 168.2}, "what_explains_them_in_r²SCAN+rVV10": {"by_element": {"La": {"mean_bond_A": 2.563, "shortest_bond_A": 2.394, "coordination": 8.0, "largest_shift_A": 0.07, "mean_PBEsol_born_charge_along_a_b_c_e": [3.91, 3.99, 3.93]}, "Na": {"mean_bond_A": 2.647, "shortest_bond_A": 2.404, "coordination": 7.9, "largest_shift_A": 0.15, "mean_PBEsol_born_charge_along_a_b_c_e": [1.09, 1.09, 1.4]}, "Sr": {"mean_bond_A": 2.636, "shortest_bond_A": 2.393, "coordination": 8.5, "largest_shift_A": 0.09, "mean_PBEsol_born_charge_along_a_b_c_e": [2.36, 2.35, 2.69]}, "Ti": {"mean_bond_A": 1.919, "shortest_bond_A": 1.771, "coordination": 5.3, "largest_shift_A": 0.25, "mean_PBEsol_born_charge_along_a_b_c_e": [6.55, 6.53, 4.67]}, "O": {"largest_shift_A": 0.22, "mean_PBEsol_born_charge_along_a_b_c_e": [-2.85, -2.86, -2.51]}}, "framework's_bonds": {"ideal": 24, "lost": 0, "new": 0}, "valence_edge": {"over_the_mean_potential_at_the_oxygen_cores_eV": 121.8, "elements'_shares": {"O": 0.93}}, "conduction_edge": {"over_the_mean_potential_at_the_oxygen_cores_eV": 124.37, "elements'_shares": {"Ti": 0.95}}}, "changes": {"from": "Ruddlesden–Popper Sr₂TiO₄, stress-free", "1000 over the mean static permittivity": {"r²SCAN+rVV10": 8.9, "PBEsol": 10.1, "LDA": 9.1, "methods_agree_on_the_sign": "yes"}, "the permittivity between fields of ±1 MV/cm along the most polarisable axis": {"r²SCAN+rVV10": -18.0, "PBEsol": -31.9, "LDA": -21.4, "methods_agree_on_the_sign": "yes"}, "the gap, in eV": {"r²SCAN+rVV10": 0.14, "PBEsol": 0.12, "LDA": 0.11, "HSE06": 0.16, "dielectric-dependent hybrid": 0.19, "methods_agree_on_the_sign": "yes"}}, "r²SCAN+rVV10_structure": {"cell_A": [[3.841, 3.842, 0.0], [3.841, -3.842, 0.0], [0.0, 0.0, -12.551]], "fractional_positions": {"La": "0.0085 0.4915 0.1432; 0.4915 0.0085 0.1432", "Na": "0.9921 0.5079 0.8484; 0.5079 0.9921 0.8484", "Sr": "0.9998 0.9998 0.6512; 0.9991 0.9991 0.3574; 0.5002 0.5002 0.6512; 0.5009 0.5009 0.3574", "Ti": "0.0004 0.4996 0.5063; 0.4996 0.0004 0.5063; 0.9983 0.9983 0.9820; 0.5017 0.5017 0.9820", "O": "0.0054 0.4946 0.6570; 0.9941 0.5059 0.3337; 0.2500 0.2500 0.4965; 0.0233 0.0233 0.1659; 0.9785 0.9785 0.8414; 0.4946 0.0054 0.6570; 0.5059 0.9941 0.3337; 0.2500 0.2500 0.9950; 0.2500 0.7500 0.4996; 0.2500 0.7500 0.0076; 0.7500 0.2500 0.4996; 0.7500 0.7500 0.5027; 0.4767 0.4767 0.1659; 0.5215 0.5215 0.8414; 0.7500 0.7500 0.0187; 0.7500 0.2500 0.0076"}}, "run_times": ["a search with the learned potential PET-MAD (28 atoms): 209 s on 16 vCPUs (AMD EPYC).", "a search with the learned potential PET-MAD (28 atoms): 255 s on 32 vCPUs (AMD EPYC).", "PBEsol relaxation in VASP, 6 runs (28 atoms): 212 to 418 s each on 16 vCPUs (AMD EPYC).", "PBEsol forces on displaced atoms in VASP, 3 runs (28 atoms): 1,323 to 1,543 s each on 16 vCPUs (AMD EPYC).", "r²SCAN+rVV10 relaxation in VASP, 2 runs (28 atoms): 671 to 1,464 s each on 16 vCPUs (AMD EPYC).", "PBEsol permittivity and Born charges by perturbation theory in VASP, 2 runs (28 atoms): 1,253 to 1,255 s each on 16 vCPUs (AMD EPYC).", "r²SCAN+rVV10 forces on displaced atoms in VASP, 5 runs (28 atoms): 642 to 1,801 s each on 16 vCPUs (AMD EPYC).", "r²SCAN+rVV10 forces on a crystal that slides across the grid in VASP, 2 runs (28 atoms): 530 to 1,247 s each on 16 vCPUs (AMD EPYC, Intel Xeon).", "r²SCAN+rVV10 relaxation under constant forces in VASP, 2 runs (28 atoms): 1,522 to 1,829 s each on 16 vCPUs (AMD EPYC).", "r²SCAN+rVV10 levels on a fine mesh in VASP (28 atoms): 679 s on 16 vCPUs (AMD EPYC).", "PBEsol relaxation under constant forces in VASP (28 atoms): 247 s on 16 vCPUs (AMD EPYC).", "PBEsol levels on a fine mesh in VASP, 2 runs (28 atoms): 254 to 573 s each on 16 vCPUs (AMD EPYC).", "LDA relaxation in VASP (28 atoms): 317 s on 16 vCPUs (Intel Xeon).", "LDA forces on displaced atoms in VASP, 2 runs (28 atoms): 245 to 1,276 s each on 16 vCPUs (AMD EPYC).", "LDA permittivity and Born charges by perturbation theory in VASP (28 atoms): 1,149 s on 16 vCPUs (AMD EPYC).", "LDA relaxation under constant forces in VASP (28 atoms): 166 s on 16 vCPUs (AMD EPYC).", "LDA levels on a fine mesh in VASP (28 atoms): 186 s on 16 vCPUs (AMD EPYC).", "HSE06 single point in VASP (28 atoms): 1,178 s on 32 vCPUs (AMD EPYC).", "dielectric-dependent hybrid single point in VASP (28 atoms): 748 s on 32 vCPUs (AMD EPYC)."]}